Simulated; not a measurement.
{"formula": "RbCo2ScCl8", "space_group": "C2/m", "property": "band gap", "method": {"name": "HSE06, without phonons or spin–orbit coupling", "program": "dft", "known_error": "In our tests on 44 magnetic insulators of 3d metals, HSE06 missed the measured gap, mostly an edge of absorption, by 0.7 eV on average, and was usually too wide."}, "notes": ["Excitations within a partly filled d shell can absorb light far below this gap.", "Coordinates of k are in the reciprocal axes of the conventional cell.", "The remaining notes are on the crystal's structure and ground state.", "r²SCAN+U+rVV10 can choose the wrong magnetic order, or give one to a crystal that really has none."], "values": {"band_gap_eV": 4.21, "gap_type": "indirect, but nearly direct", "valence_top_at": "zone-boundary point k = (0, 0, 0.5)", "conduction_bottom_at": "zone-boundary point k = (1, 0, 0)", "least_direct_gap_eV": 4.24, "least_direct_gap_at": "zone-boundary point k = (0, 0, 0.5)", "sizes_of_the_largest_moments_within_atomic_spheres_μB": {"Co": 2.58}}, "structure": {"cell": {"a": 10.15, "b": 7.045, "c": 9.146, "beta": 99.4}, "sites": [["Rb", "2a", 0, 0, 0], ["Co", "4i", 0.3909, 0, 0.7117], ["Sc", "2c", 0, 0, 0.5], ["Cl", "4i", 0.2419, 0, 0.4934], ["Cl", "4i", 0.3185, 0, 0.9263], ["Cl", "8j", 0.0336, 0.246, 0.6996]], "relaxed_in": "r²SCAN+U+rVV10 (U = 2.3 eV on Co)", "starting_structure": "a calculated one from the Alexandria database"}, "ground_state": {"method": "r²SCAN+U+rVV10", "program": "dft", "energy_above_hull_meV_per_atom": 81, "band_gap_eV": 3.13, "magnetic_order": "antiferromagnetic"}, "run_times": {"this_property": ["HSE06 single point with band energies (12 atoms, 18 k-points, bands at 6 k-points, spin-polarised): 59 s on 16 vCPUs (Intel Xeon)."]}}